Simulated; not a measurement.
{"formula": "MgB", "space_group": "R-3m", "property": "plasma frequency and Fermi velocity", "method": {"name": "r²SCAN", "program": "The DFT code and BoltzTraP2 26.3.1", "known_error": "In our tests on 28 metals, its plasma frequencies missed the measured ones by 13% in the median and were mostly too high, most of all in the magnets Fe and FeSn, at 1.7 and 2.6 times the measured."}, "notes": ["BoltzTraP2 interpolated the bands from 438 irreducible k-points. The sums over the Fermi surface are at 300 K, without spin–orbit coupling. The plasma frequency is Drude's, unscreened. All electrons are taken to have one mean free path λ, which isn't calculated. Correlations that make electrons heavier are left out."], "values": {"plasma_frequency_eV": 5.75, "rms_fermi_velocity_1e5_m_per_s": 8.29, "resistivity_times_mean_free_path_1e-16_ohm_m2": 13.7, "lowest_plasma_frequency_eV": 4.95, "highest_plasma_frequency_eV": 6.11, "resistivity_times_mean_free_path_along_best_axis_1e-16_ohm_m2": 12.3, "resistivity_times_mean_free_path_along_worst_axis_1e-16_ohm_m2": 17.6}, "structure": {"cell": {"a": 3.122, "c": 17.937}, "sites": [["Mg", "6c", 0, 0, 0.0925], ["B", "6c", 0, 0, 0.3331]], "relaxed_in": "r²SCAN", "starting_structure": "a calculated one from the Alexandria database"}, "ground_state": {"method": "r²SCAN", "program": "dft", "energy_above_hull_meV_per_atom": 11, "magnetic_order": "none"}, "notes_on_the_results": {"notes": ["The plasma frequency is 6.11 eV in the ab plane and 4.95 along c, with a root mean square of 5.75. On their own k-mesh, these sums have 0.23 states per eV and atom at the Fermi level.", "The resistivity times λ is 12.3 × 10⁻¹⁶ Ω m² in the ab plane and 17.6 along c, with a harmonic mean of 13.7."]}, "run_times": {"this_property": ["r²SCAN single point with band energies, 3 runs (4 atoms, 1,323 k-points): from 7 s (bands at 169 k-points) to 9 s (bands at 438 k-points) on 4 vCPUs (AMD EPYC), summing to 23 s.", "BoltzTraP2, band interpolation and Boltzmann transport, 2 runs (4 atoms, 3 bands): 9 s (169 irreducible k-points) and 9 s (438 irreducible k-points) on 4 vCPUs (AMD EPYC).", "Together these used 2.7 vCPU-minutes."]}}